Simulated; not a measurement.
{"formula": "Nb2V3Si", "space_group": "P6_3/mmc", "property": "Bader charges", "method": {"name": "r²SCAN, with Bader's analysis of the density", "program": "our DFT code", "known_error": "In our tests on over 100 crystals, our DFT code's and VASP's mean charges of an element differed by 0.01 e in the median, and by about 0.3 e at most, in perchlorates, where our DFT code's match a calculation with all the electrons."}, "notes": ["A Bader charge is not an oxidation state: in a salt it's usually smaller, and in an alloy it also counts how the atoms share the space.", "Our own script averages the atoms' charges, and gives any maximum of the density on a bond between two like atoms of a non-metal or metalloid to those atoms.", "Electrons between the atoms, as in an electride, count as an atom's unless the density has a maximum there."], "structure": {"cell": {"a": 4.899, "c": 8.457}, "sites": [["Nb", "4f", "1/3", "2/3", 0.0609], ["V", "6h", 0.8301, 0.6602, 0.25], ["Si", "2a", 0, 0, 0]], "relaxed_in": "r²SCAN", "starting_structure": "a calculated one from the Alexandria database"}, "values": {"mean_charges_e": {"Nb": 0.52, "V": 0.11, "Si": -1.38}, "mean_basin_volumes_Å3": {"Nb": 16.2, "V": 12.5, "Si": 17.8}}, "ground_state": {"method": "r²SCAN", "program": "our DFT code", "energy_above_hull_meV_per_atom": 30, "magnetic_order": "none"}, "run_times": {"this_property": ["Our DFT code, r²SCAN single point with Bader charges (12 atoms, 600 k-points): 35 s on 4 vCPUs (Intel Xeon)."]}}